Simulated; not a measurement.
{"material": "amorphous Al₅₃Hf₄₇ oxide", "nominal_atomic_percent": {"Al": 19.38, "Hf": 17.18, "O": 63.44}, "how_its_cells_were_made": "The learned potential PET-MAD-S 1.6 cooled 6 melts of about 101 atoms (starting temperature 4200 to 4400 K) at 93 to 97 K/ps, with its pressure corrected to DFT's, to 45% of their starting temperature, and then to 300 K in a few ps. VASP, in r²SCAN+rVV10 without spin, then relaxed each glass's atoms and volume at 0 K. Springs kept the hot anions from pairing. So fast a quench leaves more disorder than a real glass has, and the composition may really crystallise or unmix.", "cell": "Number 6 of 6. One cell's values scatter about the glass's.", "atoms_in_the_cell": {"Al": 20, "Hf": 17, "O": 64}, "structure": {"method": "A learned potential's quench, last relaxed in r²SCAN+rVV10 by our DFT code.", "cubic_cell_side_angstrom": 10.52, "positions_angstrom": {"Al": [[3.34, 9.34, 4.07], [8.96, 3.06, 5.98], [6.3, 9.85, 3.57], [5.18, 6.91, 4.94], [8.57, 9.81, 1.07], [10.04, 0.36, 6.22], [6.42, 1.65, 5.53], [9.4, 5.72, 7.49], [6.81, 2.38, 0.68], [4.31, 0.54, 1.59], [3.83, 3.65, 5.12], [8.01, 8.35, 5.64], [3.67, 3.06, 1.88], [4.69, 5.83, 1.2], [10.15, 5.75, 2.24], [3.46, 9.43, 9.45], [5.32, 9.15, 6.68], [2.76, 4.79, 9.78], [8.16, 3.16, 8.95], [7.49, 7.27, 2.81]], "Hf": [[6.43, 4.33, 3.61], [2.55, 0.76, 6.49], [6.03, 8.53, 0.11], [8.61, 8.28, 8.71], [8.61, 1.77, 3.09], [1.23, 7.83, 7.1], [0.49, 3.25, 0.3], [7.13, 0.41, 8.09], [1.06, 0.25, 1.62], [0.44, 0.37, 9.04], [1.65, 4.05, 7.18], [4.48, 6.75, 8.53], [1.01, 2.98, 4.14], [2.44, 6.01, 3.94], [10.52, 8.76, 4.06], [8.01, 5.89, 0.22], [2.01, 7.52, 0.89]], "O": [[9.15, 0.09, 7.88], [3.21, 6.36, 2.03], [8.61, 4.14, 7.48], [9.63, 2.44, 9.56], [1.84, 9.44, 3.12], [7.46, 9.77, 9.79], [0.1, 8.66, 8.51], [6.91, 1.91, 9.38], [1.42, 3.76, 9.1], [7.05, 9.03, 2.2], [4.64, 10.13, 3.09], [1.74, 6.22, 10.11], [4.5, 5.26, 4.73], [2.82, 1.31, 1.97], [7.37, 4.07, 10.27], [3.23, 5.21, 7.97], [9.11, 9.68, 5.34], [3.79, 7.65, 4.15], [6.21, 6.77, 1.37], [5.14, 7.27, 6.66], [8.38, 5.85, 2.28], [5.66, 0.5, 6.63], [0.75, 4.9, 3.24], [7.41, 3.17, 2.21], [4.47, 5.26, 10.08], [0.08, 3.72, 5.86], [9.94, 4.93, 0.69], [2.08, 9.44, 0.27], [1.9, 1.3, 4.69], [0.93, 9.66, 6.01], [2.26, 4.63, 5.36], [10.06, 10.19, 0.2], [2.46, 0.05, 8.44], [5.13, 2.06, 1.27], [5.02, 9.19, 8.49], [5.46, 2.94, 4.85], [6.55, 7.07, 9.3], [8.09, 3.5, 4.52], [3.7, 9.71, 5.77], [1.22, 7.29, 4.99], [8.46, 7.99, 0.43], [9.75, 10.18, 2.66], [4.69, 10.1, 0.23], [7.23, 9.0, 7.22], [7.72, 1.94, 6.71], [3.24, 2.68, 6.58], [3.01, 3.39, 3.51], [0.45, 7.34, 2.24], [9.06, 6.3, 9.09], [7.84, 0.95, 1.35], [6.27, 8.72, 4.93], [8.74, 7.75, 4.0], [1.31, 1.43, 10.49], [6.58, 6.33, 4.03], [0.68, 1.45, 7.22], [0.62, 5.89, 7.33], [5.02, 4.39, 2.15], [0.07, 2.27, 2.32], [8.85, 7.2, 6.73], [2.84, 7.97, 8.17], [7.05, 0.81, 4.1], [4.08, 7.74, 10.41], [2.52, 3.82, 0.78], [9.73, 1.64, 4.92]]}}, "density": {"method": "The volume that VASP's r²SCAN+rVV10 gave after the learned potential's quench.", "known_error": "It was 4% from the measured density (root mean square) in 45 oxide glasses and dense films.", "g_per_cm3": 6.56}, "thermal_conductivity": {"method": "Calculated by the harmonic theory of Allen and Feldman, in r²SCAN+rVV10 without spin, by our plane-wave PAW DFT code. That relaxed the cell's atoms again at its volume, to 0.003 eV/Å, and found its force constants by perturbation theory, at 500 eV and Γ. They were interpolated to 4×4×4 wavevectors, with the long-ranged forces of the Born charges. A mode's diffusivity sums its couplings to the others by the heat flux, and we gave that sum's delta function a Gaussian's standard deviation of 1.3 meV, which is four spacings of the lower half of the modes. The modes have Bose–Einstein statistics, and the structure is frozen at every temperature. Anharmonicity, the long free paths of sound waves, any electrons' heat and a film's interfaces are left out.", "known_error": "It usually reads low, and it failed its check on films. For about 55 bulk oxide glasses at room temperature, it gave a median 0.8 of the measured value, and 0.65 to 1.1 for eight in ten. About a quarter of those were measured as diffusivities, which we multiplied by our own heat capacities. For 19 oxide and nitride films the median was 0.8 too, but that range was 0.5 to 1.6, and it predicted the changes between one laboratory's films no better than assuming none. In–Zn and In–Ga–Zn oxides read 0.45 to 0.75, and no oxide of Hf or Zr could be checked. Other temperatures are nearly unchecked, and the cold values can be much lower still, as Si₃N₄'s was at 100 K.", "cautions": ["Some of these results are doubtful; see the notes after them."], "at_300_k_w_per_m_k": 0.957, "along_x_y_and_z_at_300_k_w_per_m_k": [0.9, 1.0, 0.968], "by_temperature_w_per_m_k": {"100 K": 0.4, "150 K": 0.596, "200 K": 0.753, "250 K": 0.87, "300 K": 0.957, "400 K": 1.07, "500 K": 1.13, "600 K": 1.17}, "notes_on_the_results": {"cautions": ["In this cell, some interpolated modes away from Γ are imaginary, and are left out."]}}, "dielectric_response": {"method": "Perturbation theory in r²SCAN+rVV10 by our DFT code, on a shifted 2×2×2 mesh, with the ions' part from the harmonic modes at Γ. One soft mode can dominate that part in a cell.", "known_error": "These weren't themselves checked against measurements. In 356 oxide cells both constants were a median 2% above those of a method in VASP, whose static constant erred by about 25% against measured oxides. That one was 1.6 to 1.8 times too high for five of nine films with much La or Zr, and only 0.4 to 0.6 of the four highest measured constants, those of Nb₂O₅, SrTa₂O₆, LaLuO₃ and a bismuth borate.", "electronic_dielectric_constant": 3.59, "static_dielectric_constant": 16.3, "mean_born_charges_e": {"Al": 2.93, "Hf": 4.71, "O": -2.17}}, "run_times": ["r²SCAN+rVV10 relaxation, perturbation theory with a field and Allen–Feldman sums in our DFT code (101 atoms): 663 s on 16 vCPUs (AMD EPYC)."]}